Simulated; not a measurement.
{"formula": "Mg2V2O7", "space_group": "P2_1/c", "property": "point defect", "of": {"defect": "interstitial V"}, "method": {"name": "r²SCAN supercell at one k-point, searched from several starting structures in PBEsol, corrected for its size, and set against HSE06's band edges", "program": "VASP 6.6.1, with our DFT code for the band edges and the permittivity, and pydefect 0.10.1 for the correction"}, "notes": ["Charges from +5 to −1 were calculated, in a supercell of 88 atoms whose images lie 10.5 Å apart. There, at one mean-value k-point, away from Γ, VASP relaxed 38 defect structures with PBEsol, and then, with r²SCAN, the best at each charge that the defect held. A relaxation stops, often at its first step in the second functional, once it is predicted to gain under 4 meV more in the first or 8 meV in the second, and that gain is counted. One that runs out of steps may have up to 50 meV left. The size correction (after Kumagai and Oba) uses a static permittivity of 7.2 to 9.2 by axis.", "The remaining notes are on the crystal's structure and ground state.", "In our tests on thirteen oxides of pentavalent V, the gap in r²SCAN was from 13% narrower than the measured one to 30% wider, and more often wider."], "caution": "Some of these results are doubtful; see the notes after them.", "structure": {"cell": {"a": 6.602, "b": 8.388, "c": 9.457, "beta": 100.71}, "sites": [["Mg", "4e", 0.1469, 0.1215, 0.4637], ["Mg", "4e", 0.3077, 0.1105, 0.1811], ["V", "4e", 0.1931, 0.02, 0.8143], ["V", "4e", 0.3595, 0.7419, 0.0308], ["O", "4e", 0.0288, 0.0781, 0.2472], ["O", "4e", 0.149, 0.6216, 0.9956], ["O", "4e", 0.1718, 0.1309, 0.9598], ["O", "4e", 0.2519, 0.1406, 0.6845], ["O", "4e", 0.3226, 0.6278, 0.652], ["O", "4e", 0.3917, 0.6297, 0.3767], ["O", "4e", 0.4295, 0.1307, 0.399]], "relaxed_in": "r²SCAN", "starting_structure": "a measured one from the Crystallography Open Database"}, "values": {"host_band_gap_eV": 4.78, "stable_charges": [4, 3, 2, 1, 0, -1], "transition_levels": [{"charges": "+4/+3", "above_valence_band_eV": 1.19, "below_conduction_band_eV": 3.59}, {"charges": "+3/+2", "above_valence_band_eV": 1.65, "below_conduction_band_eV": 3.13}, {"charges": "+2/+1", "above_valence_band_eV": 2.76, "below_conduction_band_eV": 2.02}, {"charges": "+1/0", "above_valence_band_eV": 3.47, "below_conduction_band_eV": 1.31}, {"charges": "0/-1", "above_valence_band_eV": 3.94, "below_conduction_band_eV": 0.84}], "formation_energy_with_fermi_level_at_valence_band_top_eV": {"+5": -6.25, "+4": -6.26, "+3": -5.07, "+2": -3.41, "+1": -0.65, "0": 2.82, "-1": 6.77}, "formation_energy_with_fermi_level_in_mid_gap_eV": 1.37, "growth_for_these_energies": {"favours_the_defect": "most", "chemical_potentials_from_elements_at_0_K_eV": {"V": -3.56}, "in_equilibrium_with": ["solid Mg₃V₂O₈ from the Materials Project", "solid V₆O₁₁ from the Materials Project"]}, "opposite_growth": {"chemical_potentials_from_elements_at_0_K_eV": {"V": -6.25}, "in_equilibrium_with": ["O₂ gas at 1000 K and 1 bar", "solid Mg₃V₂O₈ from the Materials Project"], "adds_to_formation_energy_eV": 2.68}, "unpaired_electrons": {"+4": 1, "+3": 2, "+2": 1, "+1": null, "0": null, "-1": null}, "capture_of_a_carrier": {"charge_before": 3, "captures": "electron", "zero_phonon_line_eV": 3.13, "relaxation_energy_eV": 0.76, "mean_phonon_energy_meV": 69, "huang_rhys_factor": null, "classical_barrier_to_nonradiative_capture_eV": 1.85, "emission_peak_if_radiative_eV": 2.37, "emission_width_at_300_K_eV": 0.58}}, "ground_state": {"method": "r²SCAN", "program": "our DFT code", "energy_above_hull_meV_per_atom": 0, "magnetic_order": "none"}, "notes_on_the_results": {"notes": ["Aligned by the mean electrostatic potential, HSE06's valence-band top lies 0.71 eV below r²SCAN's, and its conduction-band bottom 0.55 eV above r²SCAN's, whose gap is 3.52 eV with the supercell's settings. Unless it is said below, a deep level stays put while those edges move, so its depth changes by that edge's shift.", "At a charge of +3, with two unpaired electrons and 81% of the atoms' spin on one V, it has 5 O at 1.90 to 2.15 Å. At a charge of +2, with one unpaired electron and 88% of the atoms' spin on two V, it has 4 O at 1.68 to 2.02 Å, and one V atom has moved 1.2 Å away from it. At a charge of +4, with one unpaired electron and 78% of the atoms' spin on one V, it has 6 O at 1.84 to 2.10 Å, and 2 O atoms have moved 0.8 to 0.9 Å towards it. At a charge of +1, with four unpaired electrons and 83% of the atoms' spin on two V, it has 6 O at 1.98 to 2.18 Å. At a charge of 0, with one unpaired electron and 90% of the atoms' spin on four V, it has 5 O at 1.88 to 2.26 Å.", "At a charge of +5 it or the atoms near it can rearrange, but the best such structure that was found misses being stable by 0.01 eV where it comes nearest: it has 5 O at 1.70 to 2.05 Å, and one O atom has moved 0.8 Å towards it.", "From its element at 0 K, whatever else that would form, it costs 3.56 eV less.", "At a charge of +3 the defect can capture an electron from the conduction-band bottom, which frees 3.13 eV. The atoms then move, by 11.8 amu^½ Å in mass-weighted distance, and give 0.76 eV to phonons, so the emission peaks at 2.37 eV. Of that relaxation, 0.38 eV is the correction for the cell's size, mostly for the ions' polarisation beyond it. The motion and its forces are only those within the cell. By the forces that set off that motion, the phonons' mean energy is 69 meV, and so the Huang–Rhys factor is 11. That makes the band 0.54 eV wide at half its height in the cold, and 0.58 eV at 300 K. The two states' parabolas cross 1.8 eV up, which is the classical barrier to capture without light. Any error in HSE06's gap passes into these energies. Stiff modes rule the phonons' mean energy, and far softer ones the atoms' motion, so that Huang–Rhys factor can't be trusted. This isn't the light of a transition within V's own d or f shells, which wasn't calculated. The electron is taken from its band's edge, though by this method it first traps itself in this crystal, by 0.86 eV, which would lower the zero-phonon line by as much. In our tests in GaN, this method's emission peaks were 0.15 to 0.9 eV too low.", "Where V has a partly filled d or f shell, its levels are less sure, since r²SCAN misplaces such a shell. The spin isn't settled, since with two unpaired electrons the charge of +1 lies only about 0.10 eV higher than with four; and with five unpaired electrons the charge of 0 lies only about 0.09 eV higher than with one; and with four unpaired electrons the charge of −1 lies only about 0.04 eV higher than with two.", "O₂ is taken as no richer than at 1000 K and 1 bar, and all else is at 0 K. With the Fermi level less than 1.71 eV above the valence-band top its energy is below zero, so it would form until it had pushed the Fermi level back.", "The size correction reaches 5.6 eV, so the energy at a charge of +5, +4 and +3 is less sure. By this method, the last electron at a charge of −1 is bound hardly more deeply, if at all, than one that traps itself in the perfect crystal, which gains 0.86 eV with its self-interaction avoided. So it may belong or pass to the host, and that charge may not be stable. Its structure at a charge of −1 isn't described here, and may differ by bonds that are broken or made. Only its likeliest places were calculated, so a lower one may have been missed. Only the nearest neighbours are listed, so longer bonds may be left out. In such a compound of V, HSE06's gap may be too wide as well as too narrow, and the levels' depths err with it. The edges' error also passes into the formation energies of charged states, and of those with a shallow or localised carrier."], "on_the_method": {"known_error": "This sort of defect wasn't checked systematically, but donors' levels deeper than 0.1 eV were 0.4 eV from measured ones on average, and anion vacancies' 0.6 eV; formation energies were 0.5 eV off for Schottky and Frenkel pairs, nearly all in halides, and a like calculation of neutral oxygen vacancies was 0.8 eV off."}}, "run_times": {"this_property": ["Our DFT code, r²SCAN single point (44 atoms, 24 k-points): 8 s on 16 vCPUs (AMD EPYC).", "Our DFT code, HSE06 single point with band energies (44 atoms, 12 k-points, bands at 3 k-points): 3.8 min on 16 vCPUs (AMD EPYC).", "Our DFT code, r²SCAN single point with band energies (44 atoms, 36 k-points, bands at 4 k-points): 12 s on 16 vCPUs (AMD EPYC).", "Our DFT code, r²SCAN DFPT Γ-point phonons, permittivity and Born charges with their ground state (44 atoms, 24 k-points, further k-points of its own for the field's response): 3.5 min on 16 vCPUs (AMD EPYC).", "pydefect, finite-size charge corrections, 43 runs: 2 to 3 s each on 4 vCPUs, summing to 92 s.", "Its runs, timed or not, include those on the perfect crystal, and any on an element, but not those behind its hull of competing phases."]}}